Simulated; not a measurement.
{"formula": "CdBi2", "space_group": "I4/mmm", "property": "relaxed structure and formation energy", "method": {"name": "r²SCAN+rVV10", "program": "dft"}, "notes": ["The values with spin–orbit coupling rest on a further run, with no atom moved. All the others leave it out. In our tests on four compounds of Pb, formation energies lay 0.12 eV per atom below measured enthalpies on average without the coupling, and 0.03 below with it.", "The hull is built from a list of measured and predicted phases of these elements, in the same method. Most of those were relaxed by a learned potential and then loosely by DFT, which in a few left the potential's cell as it was.", "Without spin–orbit coupling, which lowers free atoms of Tl, Pb, Bi and Po, the cohesive energy is too high.", "The states at the Fermi level are averaged over about 0.1 eV.", "The formation energy is relative to hcp Cd and rhombohedral Bi."], "caution": "Some of these results are doubtful; see the notes after them.", "structure": {"cell": {"a": 4.406, "c": 9.641}, "sites": [["Cd", "2a", 0, 0, 0], ["Bi", "4e", 0, 0, 0.3059]], "relaxed_in": "r²SCAN+rVV10", "before_relaxation": {"source": "a calculated one from the Alexandria database", "space_group": "I4/mmm", "cell": {"a": 4.262, "c": 10.012}, "sites": [["Cd", "2a", 0, 0, 0], ["Bi", "4e", 0, 0, 0.3232]]}}, "values": {"formation_energy_eV_per_atom": 0.166, "energy_above_hull_meV_per_atom": 166, "cohesive_energy_eV_per_atom": 1.97, "band_gap_eV": 0.0, "states_at_fermi_level_per_eV_per_atom": 0.44, "unenhanced_sommerfeld_coefficient_mJ_per_K2_per_mol_of_atoms": 1.04, "density_g_per_cm3": 9.41, "volume_Å3_per_atom": 31.2, "magnetic_order": "none", "formation_energy_with_spin_orbit_eV_per_atom": 0.191, "band_gap_with_spin_orbit_eV": 0.0, "states_at_fermi_level_with_spin_orbit_per_eV_per_atom": 0.49, "dimensions_of_bonding": 3, "is_polar": false, "nearest_neighbours_Å": {"Cd–Bi": 2.95}, "neighbours": {"Cd": "10 Bi (2 at 2.95 and 8 at 3.63 Å, the nearest two 180° apart)", "Bi": "5 Cd (1 at 2.95 and 4 at 3.63 Å) and 4 Bi at 3.30 Å"}, "lowest_mixture_of_other_formulas": [{"formula": "Bi", "share_of_atoms": 0.667}, {"formula": "Cd", "share_of_atoms": 0.333}], "energy_above_that_mixture_meV_per_atom": 166}, "notes_on_the_results": {"notes": ["DFT reaches this structure both by itself and after a learned potential has taken the relaxation's first steps. No distortion of lower symmetry was looked for, except any that an order of spins or orbitals brings, so the crystal may be unstable against one.", "In a separate calculation of its elastic constants at 0 K, a strain lowered the structure's energy, so it came out mechanically unstable. These values are for it undistorted.", "Another structure of this formula, one built by analogy with a form of CdAs₂, in space group I4_122, lies 99 meV per atom below the crystal. That structure has a formation energy of 0.067 eV per atom and 33.8 Å³ per atom, and is listed with 6 atoms in its primitive cell. On its own mesh of k-points, that structure's gap is zero in r²SCAN+rVV10.", "No lower state came from starting with parallel spins."], "on_the_method": {"known_error": "On compounds with a large volume per atom in our tests, it missed measured formation enthalpies by 0.06 eV per atom and volumes by 1.7% on average. Its competing phases and elements may have used any of our builds. Put on one zero, their energies agreed within 0.13 meV per atom in nine of ten, but about one magnetic run in fifty ended in another state."}}, "run_times": {"relaxation_and_ground_state": ["The learned potential PET-MAD, first guess at the structure, which DFT may not use (3 atoms): 20 s on 4 vCPUs (AMD EPYC).", "r²SCAN+rVV10 single point, 5 runs (3 atoms): from 6 s (400 k-points, spin-polarised, light settings) to 8 s (5×5×5 k-mesh, spin-polarised) on 4 vCPUs, summing to 34 s.", "r²SCAN+rVV10 relaxation, 2 runs (3 atoms): 15 s (200 k-points, 9 steps) and 16 s (400 k-points, 12 steps) on 4 vCPUs.", "r²SCAN+rVV10 relaxation (3 atoms, 2,304 k-points, 9 steps): 20 s on 16 vCPUs (AMD EPYC).", "r²SCAN+rVV10 single point with band energies (3 atoms, 512 k-points, bands at 210 k-points): 10 s on 4 vCPUs (AMD EPYC).", "r²SCAN+rVV10 single point with density of states (3 atoms, 1,728 k-points): 15 s on 4 vCPUs (AMD EPYC).", "r²SCAN+rVV10+SOC single point with density of states (3 atoms, 1,728 k-points): 14 s on 16 vCPUs (AMD EPYC).", "Together these used 16 vCPU-minutes."]}}